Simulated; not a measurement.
{"series": "Ions by the loss of Cl from WClₙ(NH2), in the gas", "what_changes": "the number of Cl ligands, n", "about": "These values are gathered from the members' own records, and the series may have further members that aren't given here. A pair of members is compared in the methods that have both. The methods disagree on it if two put it in opposite orders, each by more than any stated margin, and it's otherwise too close to tell if one is within that margin. Signs are counted likewise. A percentage is null where the mean size is within the margin. Agreement between methods doesn't show that they're right.", "quantities": [{"quantity": "the threshold at 0 K of dissociative attachment, with the electron on what is lost, in eV", "methods_and_checks": ["A threshold is the least energy that an electron has to bring for the parts at rest, with no barrier or resonance calculated, and a negative one means that the step gives out energy. Single points in PySCF, in a triple-zeta basis with diffuse functions (quadruple zeta for CCSD(T)), on ωB97X-D3(BJ) structures, with a shared spin–orbit shift and, unless the value is vertical, zero-point energy. A member may never have been made. Each ion has the lowest form that any start reached. Other isomers weren't searched for, and may lie lower. Thresholds of attachment aren't checked against measurements."], "members": [{"member": "e⁻ + WCl(NH2) → W(NH2) + Cl⁻", "note": "The methods disagree on the spin of W(NH2): the sextet is lower in PBE0-D3(BJ) and r²SCAN-D4, by up to 0.19 eV. The relaxed W(NH2) is taken as the quartet in every method. The triplet of WCl(NH2) lies too close to its quintet to be sure of its spin.", "ωB97M-V": 0.92, "PBE0-D3(BJ)": 1.32, "r²SCAN-D4": 1.44, "B2GP-PLYP-D3(BJ)": 1.11, "CCSD(T)": 0.99}, {"member": "e⁻ + WCl2(NH2) → WCl(NH2) + Cl⁻", "note": "The triplet of WCl(NH2) lies too close to its quintet to be sure of its spin.", "ωB97M-V": 1.06, "PBE0-D3(BJ)": 1.09, "r²SCAN-D4": 1.11, "B2GP-PLYP-D3(BJ)": 1.16, "CCSD(T)": 1.02}, {"member": "e⁻ + WCl3(NH2) → WCl2(NH2) + Cl⁻", "ωB97M-V": 0.18, "PBE0-D3(BJ)": 0.24, "r²SCAN-D4": 0.32, "B2GP-PLYP-D3(BJ)": 0.32, "CCSD(T)": 0.16}, {"member": "e⁻ + WCl4(NH2) → WCl3(NH2) + Cl⁻", "ωB97M-V": -0.34, "PBE0-D3(BJ)": -0.14, "r²SCAN-D4": -0.02, "B2GP-PLYP-D3(BJ)": -0.04, "CCSD(T)": -0.18}, {"member": "e⁻ + WCl5(NH2) → WCl4(NH2) + Cl⁻", "ωB97M-V": -1.89, "PBE0-D3(BJ)": -1.57, "r²SCAN-D4": -1.37, "B2GP-PLYP-D3(BJ)": -1.4, "CCSD(T)": -1.59}], "agreement": {"margin": 0.05, "all methods": {"on_each_member's_sign": {"agree": 4, "disagree": 0, "too_close_to_tell": 1}, "on_each_pair's_order": {"agree": 9, "disagree": 1}}, "PBE0-D3(BJ) against ωB97M-V": {"on_each_member's_sign": {"agree": 5, "disagree": 0}, "on_each_pair's_order": {"agree": 9, "disagree": 1}, "mean_difference": 0.202, "mean_absolute_difference_as_percent_of_the_mean_size": 23.0, "mean_absolute_difference_in_changes_between_members_as_percent_of_their_mean_size": 14.0}, "r²SCAN-D4 against ωB97M-V": {"on_each_member's_sign": {"agree": 4, "disagree": 0, "too_close_to_tell": 1}, "on_each_pair's_order": {"agree": 9, "disagree": 1}, "mean_difference": 0.31, "mean_absolute_difference_as_percent_of_the_mean_size": 35.3, "mean_absolute_difference_in_changes_between_members_as_percent_of_their_mean_size": 18.4}, "B2GP-PLYP-D3(BJ) against ωB97M-V": {"on_each_member's_sign": {"agree": 4, "disagree": 0, "too_close_to_tell": 1}, "on_each_pair's_order": {"agree": 9, "disagree": 0, "too_close_to_tell": 1}, "mean_difference": 0.244, "mean_absolute_difference_as_percent_of_the_mean_size": 27.8, "mean_absolute_difference_in_changes_between_members_as_percent_of_their_mean_size": 13.1}, "CCSD(T) against ωB97M-V": {"on_each_member's_sign": {"agree": 5, "disagree": 0}, "on_each_pair's_order": {"agree": 9, "disagree": 0, "too_close_to_tell": 1}, "mean_difference": 0.094, "mean_absolute_difference_as_percent_of_the_mean_size": 13.4, "mean_absolute_difference_in_changes_between_members_as_percent_of_their_mean_size": 12.0}}}, {"quantity": "the threshold at 0 K of dissociative ionisation, in eV", "methods_and_checks": ["A threshold is the least energy that an electron has to bring for the parts at rest, with no barrier or resonance calculated, and a negative one means that the step gives out energy. Single points in PySCF, in a triple-zeta basis with diffuse functions (quadruple zeta for CCSD(T)), on ωB97X-D3(BJ) structures, with a shared spin–orbit shift and, unless the value is vertical, zero-point energy. A member may never have been made. Each ion has the lowest form that any start reached. Other isomers weren't searched for, and may lie lower. The check that follows covers only the members that are marked as within it. On 16 measured thresholds of dissociative ionisation (of halomethanes, three hydrides and three carbonyls), ωB97M-V is off by a mean of 0.25 eV (2.1%), which passes the limit of 3% that was set beforehand, as do its trends."], "members": [{"member": "e⁻ + WCl(NH2) → W(NH2)⁺ + Cl + 2 e⁻", "note": "The triplet of WCl(NH2) lies too close to its quintet to be sure of its spin.", "ωB97M-V": 11.49, "PBE0-D3(BJ)": 11.44, "r²SCAN-D4": 11.49, "B2GP-PLYP-D3(BJ)": 11.45, "CCSD(T)": 11.41}, {"member": "e⁻ + WCl2(NH2) → WCl(NH2)⁺ + Cl + 2 e⁻", "ωB97M-V": 11.93, "PBE0-D3(BJ)": 11.89, "r²SCAN-D4": 11.88, "B2GP-PLYP-D3(BJ)": 11.89, "CCSD(T)": 11.86}, {"member": "e⁻ + WCl3(NH2) → WCl2(NH2)⁺ + Cl + 2 e⁻", "note": "The singlet of WCl2(NH2)⁺ lies too close to its triplet to be sure of its spin.", "ωB97M-V": 11.47, "PBE0-D3(BJ)": 11.4, "r²SCAN-D4": 11.4, "B2GP-PLYP-D3(BJ)": 11.41, "CCSD(T)": 11.37}, {"member": "e⁻ + WCl4(NH2) → WCl3(NH2)⁺ + Cl + 2 e⁻", "ωB97M-V": 10.72, "PBE0-D3(BJ)": 10.69, "r²SCAN-D4": 10.72, "B2GP-PLYP-D3(BJ)": 10.69, "CCSD(T)": 10.7}, {"member": "e⁻ + WCl5(NH2) → WCl4(NH2)⁺ + Cl + 2 e⁻", "ωB97M-V": 10.22, "PBE0-D3(BJ)": 10.23, "r²SCAN-D4": 10.28, "B2GP-PLYP-D3(BJ)": 10.26, "CCSD(T)": 10.26}], "agreement": {"margin": 0.05, "all methods": {"on_each_member's_sign": {"agree": 5, "disagree": 0}, "on_each_pair's_order": {"agree": 9, "disagree": 0, "too_close_to_tell": 1}}, "PBE0-D3(BJ) against ωB97M-V": {"on_each_member's_sign": {"agree": 5, "disagree": 0}, "on_each_pair's_order": {"agree": 9, "disagree": 0, "too_close_to_tell": 1}, "mean_difference": -0.036, "mean_absolute_difference_as_percent_of_the_mean_size": 0.4, "mean_absolute_difference_in_changes_between_members_as_percent_of_their_mean_size": 4.3}, "r²SCAN-D4 against ωB97M-V": {"on_each_member's_sign": {"agree": 5, "disagree": 0}, "on_each_pair's_order": {"agree": 9, "disagree": 0, "too_close_to_tell": 1}, "mean_difference": -0.012, "mean_absolute_difference_as_percent_of_the_mean_size": 0.3, "mean_absolute_difference_in_changes_between_members_as_percent_of_their_mean_size": 7.4}, "B2GP-PLYP-D3(BJ) against ωB97M-V": {"on_each_member's_sign": {"agree": 5, "disagree": 0}, "on_each_pair's_order": {"agree": 9, "disagree": 0, "too_close_to_tell": 1}, "mean_difference": -0.026, "mean_absolute_difference_as_percent_of_the_mean_size": 0.4, "mean_absolute_difference_in_changes_between_members_as_percent_of_their_mean_size": 5.0}, "CCSD(T) against ωB97M-V": {"on_each_member's_sign": {"agree": 5, "disagree": 0}, "on_each_pair's_order": {"agree": 9, "disagree": 0, "too_close_to_tell": 1}, "mean_difference": -0.046, "mean_absolute_difference_as_percent_of_the_mean_size": 0.6, "mean_absolute_difference_in_changes_between_members_as_percent_of_their_mean_size": 8.1}}}, {"quantity": "the threshold at 0 K of dissociative attachment, with the electron on what remains, in eV", "methods_and_checks": ["A threshold is the least energy that an electron has to bring for the parts at rest, with no barrier or resonance calculated, and a negative one means that the step gives out energy. Single points in PySCF, in a triple-zeta basis with diffuse functions (quadruple zeta for CCSD(T)), on ωB97X-D3(BJ) structures, with a shared spin–orbit shift and, unless the value is vertical, zero-point energy. A member may never have been made. Each ion has the lowest form that any start reached. Other isomers weren't searched for, and may lie lower. Thresholds of attachment aren't checked against measurements."], "members": [{"member": "e⁻ + WCl(NH2) → W(NH2)⁻ + Cl", "note": "The triplet of WCl(NH2) lies too close to its quintet to be sure of its spin.", "ωB97M-V": 3.99, "PBE0-D3(BJ)": 4.23, "r²SCAN-D4": 4.32, "B2GP-PLYP-D3(BJ)": 4.16, "CCSD(T)": 3.92}, {"member": "e⁻ + WCl2(NH2) → WCl(NH2)⁻ + Cl", "ωB97M-V": 3.27, "PBE0-D3(BJ)": 3.56, "r²SCAN-D4": 3.75, "B2GP-PLYP-D3(BJ)": 3.38, "CCSD(T)": 3.19}, {"member": "e⁻ + WCl3(NH2) → WCl2(NH2)⁻ + Cl", "note": "The methods disagree on the spin of WCl2(NH2)⁻: the quintet is lower in PBE0-D3(BJ), by up to 0.06 eV. The relaxed WCl2(NH2)⁻ is taken as the triplet in every method.", "ωB97M-V": 2.74, "PBE0-D3(BJ)": 2.88, "r²SCAN-D4": 2.99, "B2GP-PLYP-D3(BJ)": 2.75, "CCSD(T)": 2.55}, {"member": "e⁻ + WCl4(NH2) → WCl3(NH2)⁻ + Cl", "ωB97M-V": 1.24, "PBE0-D3(BJ)": 1.52, "r²SCAN-D4": 1.77, "B2GP-PLYP-D3(BJ)": 1.62, "CCSD(T)": 1.33}, {"member": "e⁻ + WCl5(NH2) → WCl4(NH2)⁻ + Cl", "note": "CCSD(T) is unsure, since its triples move it by 0.83 eV for this value.", "ωB97M-V": -1.43, "PBE0-D3(BJ)": -0.91, "r²SCAN-D4": -0.5, "B2GP-PLYP-D3(BJ)": -0.73, "CCSD(T)": -1.09}], "agreement": {"margin": 0.05, "all methods": {"on_each_member's_sign": {"agree": 5, "disagree": 0}, "on_each_pair's_order": {"agree": 10, "disagree": 0}}, "PBE0-D3(BJ) against ωB97M-V": {"on_each_member's_sign": {"agree": 5, "disagree": 0}, "on_each_pair's_order": {"agree": 10, "disagree": 0}, "mean_difference": 0.294, "mean_absolute_difference_as_percent_of_the_mean_size": 11.6, "mean_absolute_difference_in_changes_between_members_as_percent_of_their_mean_size": 6.3}, "r²SCAN-D4 against ωB97M-V": {"on_each_member's_sign": {"agree": 5, "disagree": 0}, "on_each_pair's_order": {"agree": 10, "disagree": 0}, "mean_difference": 0.504, "mean_absolute_difference_as_percent_of_the_mean_size": 19.9, "mean_absolute_difference_in_changes_between_members_as_percent_of_their_mean_size": 12.1}, "B2GP-PLYP-D3(BJ) against ωB97M-V": {"on_each_member's_sign": {"agree": 5, "disagree": 0}, "on_each_pair's_order": {"agree": 10, "disagree": 0}, "mean_difference": 0.274, "mean_absolute_difference_as_percent_of_the_mean_size": 10.8, "mean_absolute_difference_in_changes_between_members_as_percent_of_their_mean_size": 12.8}, "CCSD(T) against ωB97M-V": {"on_each_member's_sign": {"agree": 5, "disagree": 0}, "on_each_pair's_order": {"agree": 10, "disagree": 0}, "mean_difference": 0.018, "mean_absolute_difference_as_percent_of_the_mean_size": 6.1, "mean_absolute_difference_in_changes_between_members_as_percent_of_their_mean_size": 9.6}}}]}